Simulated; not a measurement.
{"formula": "C6H10N4", "space_group": "P2_1/c", "property": "effective masses", "method": {"name": "r²SCAN+rVV10 without spin–orbit coupling or phonons, as the bare bands' conductivity masses, averaged over each edge's carriers at 300 K", "program": "The DFT code and BoltzTraP2 26.3.1"}, "notes": ["A carrier's mass is the harmonic mean over directions.", "The distance to the next band is the least at one k-point, among the states within 0.1 eV of the edge.", "Coordinates of k are in the reciprocal axes of the conventional cell.", "The remaining notes are on the crystal's structure and ground state.", "In a crystal of molecules, the gap in r²SCAN+rVV10 was typically 35 to 45% narrower than by G₀W₀ in our tests."], "caution": "Some of these results are doubtful; see the notes after them.", "values": {"electron_mass_mₑ": 2.0, "electron_masses_by_direction_mₑ": {"at 4° from [10−1]": 0.98, "at 17° from [101]": 2.0, "along b": 43}, "electron_density_of_states_mass_mₑ": 4.0, "effective_density_of_conduction_states_at_300_K_per_cm3": 2e+20, "conduction_bottom_at": "Γ", "distance_to_the_next_conduction_band_eV": 0.0, "hole_mass_mₑ": 5.0, "hole_masses_by_direction_mₑ": {"at 13° from [10−1]": 3.0, "at 8° from [101]": 5.3, "along b": 14}, "hole_density_of_states_mass_mₑ": 8.7, "effective_density_of_valence_states_at_300_K_per_cm3": 6.4e+20, "valence_top_at": "near k = (0.04, 0, −0.38)", "distance_to_the_next_valence_band_eV": 0.0}, "structure": {"cell": {"a": 5.11, "b": 9.966, "c": 7.094, "beta": 120.44}, "sites": [["C", "4e", 0.0603, 0.0392, 0.1013], ["C", "4e", 0.0943, 0.151, 0.3824], ["C", "4e", 0.3977, 0.1688, 0.3858], ["H", "4e", 0.0108, 0.7468, 0.1197], ["H", "4e", 0.1256, 0.0953, 0.5258], ["H", "4e", 0.4321, 0.228, 0.8494], ["H", "4e", 0.4055, 0.6404, 0.9576], ["H", "4e", 0.5064, 0.0665, 0.1587], ["N", "4e", 0.107, 0.5746, 0.3181], ["N", "4e", 0.3541, 0.0769, 0.2117]], "relaxed_in": "r²SCAN+rVV10", "starting_structure": "a measured one from the Crystallography Open Database"}, "ground_state": {"method": "r²SCAN+rVV10", "program": "dft", "energy_above_hull_meV_per_atom": 173, "magnetic_order": "none"}, "notes_on_the_results": {"notes": ["The remaining notes are on the crystal's structure and ground state.", "Its volume ends 6% smaller than in the measured structure from which it began. The calculation leaves out thermal and zero-point expansion.", "Another structure of this formula, a measured one (COD 4039025) in space group P2_1/c too, made of separate C₆H₁₀N₄ molecules whose atoms are bonded differently, lies 68 meV per atom below the crystal."], "on_the_method": {"known_error": "We have no test on crystals of molecules or on bands as narrow as its holes', whose masses depend strongly on the functional, and whose real carriers often hop as small polarons."}}, "run_times": {"this_property": ["r²SCAN+rVV10 single point with band energies, 6 runs (40 atoms, 40 k-points): from 6 s (bands at 2 k-points) to 21 s (bands at 320 k-points) on 16 vCPUs (AMD EPYC), summing to 83 s.", "BoltzTraP2, band interpolation and Boltzmann transport (40 atoms, 6 bands, 564 irreducible k-points): 5 s on 4 vCPUs (AMD EPYC).", "Together these used 22 vCPU-minutes."]}}